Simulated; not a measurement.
{"formula": "Na4Sc3AlTe8", "space_group": "R-3m", "property": "electric field gradients and quadrupole couplings", "method": {"name": "r²SCAN+rVV10", "program": "dft", "known_error": "In our tests on 74 crystals, 83 quadrupole couplings of various elements lay typically 10% from the measured ones, and within 25% four times in five, though small ones can be far off."}, "notes": ["The gradients are for atoms at rest. Vzz is the tensor's principal value of largest size. A coupling is the size of eQVzz/h, for the isotope's tabulated quadrupole moment Q (Stone, IAEA, INDC(NDS)-0833, 2021). A site's number counts its element's sites in the structure's order.", "Spin–orbit coupling is left out, which can move the gradients at and beside Te. In our tests it moved some heavy elements' by next to nothing, and Bi's in Bi₂Se₃ by over half.", "The remaining notes are on the crystal's structure and ground state.", "With spin–orbit coupling a gap in r²SCAN+rVV10 is usually too narrow, so it needn't be nearer the real one than the gap without."], "caution": "The crystal's structure or ground state is in some doubt; see the notes after the results.", "values": {"sites": {"Na1": {"Vzz_1e21_V_per_m2": -0.109, "asymmetry": 0.0, "isotope": "23Na", "quadrupole_coupling_size_MHz": 0.273, "highest_NQR_line_MHz": 0.136}, "Na2": {"Vzz_1e21_V_per_m2": -0.149, "asymmetry": 0.18, "isotope": "23Na", "quadrupole_coupling_size_MHz": 0.374, "highest_NQR_line_MHz": 0.188}, "Sc": {"Vzz_1e21_V_per_m2": 0.5, "asymmetry": 0.1, "isotope": "45Sc", "quadrupole_coupling_size_MHz": 2.64, "highest_NQR_line_MHz": 0.565}, "Al": {"Vzz_1e21_V_per_m2": -0.37, "asymmetry": 0.0, "Vzz_axis": "along c", "isotope": "27Al", "quadrupole_coupling_size_MHz": 1.31, "highest_NQR_line_MHz": 0.392}, "Te1": {"Vzz_1e21_V_per_m2": -0.36, "asymmetry": 0.0}, "Te2": {"Vzz_1e21_V_per_m2": 14.7, "asymmetry": 0.02}}}, "structure": {"cell": {"a": 8.376, "c": 22.196}, "sites": [["Na", "3a", 0, 0, 0], ["Na", "9e", 0.5, 0, 0], ["Sc", "9d", 0.5, 0, 0.5], ["Al", "3b", 0, 0, 0.5], ["Te", "6c", 0, 0, 0.2412], ["Te", "18h", 0.1618, 0.8382, 0.5726]], "relaxed_in": "r²SCAN+rVV10", "starting_structure": "a calculated one from the Alexandria database"}, "ground_state": {"method": "r²SCAN+rVV10", "program": "dft", "energy_above_hull_meV_per_atom": 31, "magnetic_order": "none"}, "notes_on_the_results": {"notes": ["By Löwdin's projections, Al's p orbital along the axis of Vzz holds 0.64 electrons, and the two across it 0.61 each on average. These counts move charge from anions to cations, so they compare only between sites with like neighbours, and to about 0.03 electron. In our tests an imbalance of under 0.2 electron followed the gradient poorly.", "The remaining notes are on the crystal's structure and ground state.", "In r²SCAN+rVV10, a gap as narrow as this crystal's is often half the real one, or less."]}, "run_times": {"this_property": ["r²SCAN+rVV10 single point with electric field gradients (16 atoms, 108 k-points): 39 s on 4 vCPUs (Intel Xeon).", "r²SCAN+rVV10 single point (16 atoms, 108 k-points): 53 s on 4 vCPUs (Intel Xeon).", "Together these used 6.1 vCPU-minutes."]}}